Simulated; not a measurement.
{"formula": "W3Cr5", "space_group": "Amm2", "property": "relaxed structure and formation energy", "method": {"name": "r²SCAN", "program": "dft", "known_error": "On magnetic metals in our tests, it missed measured formation enthalpies by 0.08 eV per atom and volumes by 2% on average. Its competing phases and elements may have used any of our builds. Put on one zero, their energies agreed within 0.13 meV per atom in nine of ten, but about one magnetic run in fifty ended in another state."}, "notes": ["A learned potential took the relaxation's first steps, and DFT finished it. No distortion of lower symmetry was looked for, except any that an order of spins or orbitals brings, so the crystal may be unstable against one.", "The values with spin–orbit coupling rest on a further run, with no atom moved and the spins started along c. All the others leave it out.", "The hull is built from a list of measured and predicted phases of these elements, in the same method. Most of those were relaxed by a learned potential and then loosely by DFT, which in a few left the potential's cell as it was.", "In our tests the cohesive energies of 22 transition metals missed by 0.4 eV per atom on average, and a compound carries its elements' errors in proportion.", "The states at the Fermi level are averaged over about 0.1 eV.", "A label such as W1 counts that element's sites, in the structure's order.", "The formation energy is relative to bcc W and antiferromagnetic bcc Cr.", "Our list of phases has no other structure of this formula, so none was compared.", "r²SCAN puts the magnetic metals Cr, Fe and Co too low in energy beside many of their compounds, so one that has been made can seem unstable, most of all where that element is among its competing phases. In our tests, the formation energies of CoSb, Co₂P, Zr₂Co, HfCo₂, FeGe, FeSi and Cr₃Si lay about 0.1 to 0.2 eV per atom above measured ones, but those of Pt's alloys with Cr or Fe (CrPt₃, FePt, FePt₃ and Fe₃Pt) lay about as far below.", "r²SCAN can give a metal moments that are too large, or that the real one lacks, and can choose the wrong order."], "structure": {"cell": {"a": 6.058, "b": 8.555, "c": 8.57}, "sites": [["W", "2a", 0, 0, 0], ["W", "2b", 0.5, 0, 0.4922], ["W", "4c", 0.2522, 0, 0.7465], ["W", "4d", 0, 0.2473, 0.2466], ["Cr", "2a", 0, 0, 0.4935], ["Cr", "2b", 0.5, 0, 0.9986], ["Cr", "4c", 0.252, 0, 0.2454], ["Cr", "4e", 0.5, 0.2461, 0.2453], ["Cr", "8f", 0.2515, 0.25, 0.996]], "relaxed_in": "r²SCAN", "before_relaxation": {"source": "a calculated one from the Alexandria database", "space_group": "Amm2", "cell": {"a": 6.004, "b": 8.482, "c": 8.499}, "sites": [["W", "2a", 0, 0, 0], ["W", "2b", 0.5, 0, 0.4854], ["W", "4c", 0.2556, 0, 0.7442], ["W", "4d", 0, 0.243, 0.2459], ["Cr", "2a", 0, 0, 0.4917], ["Cr", "2b", 0.5, 0, 0.9999], ["Cr", "4c", 0.2566, 0, 0.243], ["Cr", "4e", 0.5, 0.2453, 0.2423], ["Cr", "8f", 0.2556, 0.2497, 0.9944]]}}, "values": {"formation_energy_eV_per_atom": 0.163, "energy_above_hull_meV_per_atom": 163, "cohesive_energy_eV_per_atom": 5.0, "band_gap_eV": 0.0, "states_at_fermi_level_per_eV_per_atom": 0.21, "unenhanced_sommerfeld_coefficient_mJ_per_K2_per_mol_of_atoms": 0.5, "density_g_per_cm3": 12.14, "volume_Å3_per_atom": 13.88, "magnetic_order": "ferrimagnetic", "kind_of_order_is_decided_in_this_method": true, "net_moment_μB_per_formula_unit": 0.11, "formation_energy_with_spin_orbit_eV_per_atom": 0.171, "band_gap_with_spin_orbit_eV": 0.0, "states_at_fermi_level_with_spin_orbit_per_eV_per_atom": 0.2, "dimensions_of_bonding": 3, "is_polar": true, "nearest_neighbours_Å": {"Cr–Cr": 2.59, "W–Cr": 2.59}, "neighbours": {"W1": "8 Cr (2 at 2.60, 4 at 2.63 and 2 at 3.03 Å) and 6 W (2 at 2.66, 2 at 2.99 and 2 at 3.06 Å)", "W2": "12 Cr (6 at 2.59 to 2.62 and 6 at 2.99 to 3.07 Å) and 2 W at 2.65 Å", "W3": "8 Cr (4 at 2.63 to 2.65 and 4 at 3.03 Å) and 6 W (4 at 2.65 to 2.66 and 2 at 3.00 to 3.06 Å)", "W4": "10 Cr (6 at 2.61 to 2.63 and 4 at 2.99 to 3.06 Å) and 4 W (2 at 2.65, 1 at 2.99 and 1 at 3.06 Å)", "Cr1": "6 Cr (2 at 2.62 and 4 at 2.63 Å) and 8 W (2 at 2.65 and 6 at 2.99 to 3.06 Å)", "Cr2": "10 Cr (6 at 2.59 to 2.62 and 4 at 2.98 to 3.07 Å) and 4 W (2 at 2.63 and 2 at 3.03 Å)", "Cr3": "10 Cr (4 at 2.59 to 2.62 and 6 at 3.00 to 3.05 Å) and 4 W (1 at 2.59, 1 at 2.60 and 2 at 2.61 Å)", "Cr4": "8 Cr (6 at 2.59 to 2.62 and 2 at 2.98 to 3.07 Å) and 6 W (2 at 2.64 and 4 at 2.99 to 3.07 Å)", "Cr5": "8 Cr (4 at 2.61 to 2.63 and 4 at 3.01 to 3.05 Å) and 6 W (1 at 2.62, 3 at 2.63 and 2 at 3.03 Å)"}, "lowest_mixture_of_other_formulas": [{"formula": "Cr", "share_of_atoms": 0.625}, {"formula": "W", "share_of_atoms": 0.375}], "energy_above_that_mixture_meV_per_atom": 163}, "notes_on_the_results": {"notes": ["Its electrons could fill whole bands, but these overlap the next by at least 0.71 eV."]}, "run_times": {"relaxation_and_ground_state": ["The learned potential PET-OMat, first guess at the structure, which DFT may not use (16 atoms): 12 s on 4 vCPUs (AMD EPYC).", "r²SCAN single point, 2 runs (16 atoms, 48 k-points, spin-polarised): 8.1 to 21 min each on 4 vCPUs (Intel Xeon).", "r²SCAN single point, 5 runs (16 atoms, spin-polarised, light settings): from 3.3 min to 11 min (both of those: 200 k-points) on 16 vCPUs (Intel Xeon), summing to 30 min.", "r²SCAN relaxation (16 atoms, 200 k-points, 5 steps): 3.3 min on 4 vCPUs (AMD EPYC 7R43).", "r²SCAN relaxation (16 atoms, 420 k-points, 4 steps): 4 s on one H100 GPU.", "r²SCAN relaxation, 4 runs (16 atoms, spin-polarised): from 28 s (180 k-points, 3 steps) to 66 s (144 k-points, 7 steps) on 16 vCPUs (Intel Xeon), summing to 3.7 min.", "r²SCAN single point, 4 runs (16 atoms): from 47 s (250 k-points, light settings) to 59 s (240 k-points, light settings) on 4 vCPUs (Intel Xeon), summing to 3.5 min.", "r²SCAN single point, 100 runs (spin-polarised): from 12 s (16 atoms, 200 k-points, light settings) to 4.6 min (32 atoms, 5×5×5 k-mesh, light settings) on 16 vCPUs, summing to 98 min.", "r²SCAN single point with band energies (16 atoms, 384 k-points, bands at 180 k-points, spin-polarised): 72 s on 16 vCPUs (Intel Xeon).", "r²SCAN single point with density of states (16 atoms, 108 k-points, 864-point k-mesh for the density of states, spin-polarised): 59 s on 16 vCPUs (Intel Xeon).", "r²SCAN+SOC single point with density of states (16 atoms, 108 k-points, 864-point k-mesh for the density of states): 3.1 min on 16 vCPUs (Intel Xeon).", "Together these used 39 vCPU-hours and 4 s of an H100."]}}